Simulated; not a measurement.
{"formula": "GdOsB4", "space_group": "Pbam", "property": "Bader charges", "method": {"name": "r²SCAN, with Bader's analysis of the density", "program": "our DFT code", "known_error": "In our tests on over 100 crystals, our DFT code's and VASP's mean charges of an element differed by 0.01 e in the median, and by about 0.3 e at most, in perchlorates, where our DFT code's match a calculation with all the electrons."}, "notes": ["A Bader charge is not an oxidation state: in a salt it's usually smaller, and in an alloy it also counts how the atoms share the space.", "Our own script averages the atoms' charges, and gives any maximum of the density on a bond between two like atoms of a non-metal or metalloid to those atoms.", "Electrons between the atoms, as in an electride, count as an atom's unless the density has a maximum there.", "The values leave out spin–orbit coupling.", "The remaining notes are on the crystal's structure and ground state.", "r²SCAN can choose the wrong magnetic order in a metal."], "caution": "The crystal's structure or ground state is in some doubt; see the notes after the results.", "values": {"mean_charges_e": {"Gd": 1.66, "Os": -0.04, "B": -0.41}, "mean_basin_volumes_Å3": {"Gd": 14.0, "Os": 15.3, "B": 8.2}}, "structure": {"cell": {"a": 5.985, "b": 11.583, "c": 3.581}, "sites": [["Gd", "4g", 0.1276, 0.1501, 0], ["Os", "4g", 0.1398, 0.407, 0], ["B", "4h", 0.0254, 0.6904, 0.5], ["B", "4h", 0.1118, 0.5462, 0.5], ["B", "4h", 0.1378, 0.9697, 0.5], ["B", "4h", 0.2131, 0.8149, 0.5]], "relaxed_in": "r²SCAN", "starting_structure": "a calculated one from the Materials Project"}, "ground_state": {"method": "r²SCAN", "program": "our DFT code", "energy_above_hull_meV_per_atom": 0, "magnetic_order": "antiferromagnetic", "kind_of_order_is_decided_in_this_method": false}, "notes_on_the_results": {"notes": ["The remaining notes are on the crystal's structure and ground state.", "The magnetic order is undecided, since the lowest states are too close to rank with confidence."]}, "run_times": {"this_property": ["Our DFT code, r²SCAN single point with Bader charges (24 atoms, 360 k-points, spin-polarised): 1.7 min on 16 vCPUs (AMD EPYC)."]}}